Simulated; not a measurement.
{"formula": "NdPt4In", "space_group": "F-43m", "property": "optical response and colour of a metal", "method": {"name": "r²SCAN", "program": "our DFT code", "known_error": "In our tests on 21 metals, its reflectance near 633 nm missed the measured one by 4 percentage points in the median, but by 19 to 28 in copper, TiN and AuAl₂, and in an earlier test by 38 in VN."}, "notes": ["The spectrum is that of independent particles, without local fields or spin–orbit coupling. The free electrons' damping isn't calculated, but taken as 0.1 eV. The transitions between bands are smeared by 0.1 eV, and their lifetimes, which would smooth peaks and dips, are left out.", "A reflectance is a flat surface's at normal incidence, and the colour is that of its mirror reflection in daylight. They and ε are means over polarisations. The film is free-standing and has that mean ε, and the sunlight is AM1.5G. The sphere is far smaller than the wavelength, and a value for a range is a mean over photon energy.", "The lowest plasmon is taken as the first energy at which ε₁ rises through zero with an ε₂ under 2, or under 5 if that zero is sharp. The strongest peak of energy loss can lie far higher. Over 8 eV ε₁ often grazes zero, so the plasmon can be many eV wide, and another zero could have counted. Its energy hasn't been tested against measurement.", "The remaining notes are on the crystal's structure and ground state.", "The ground state's values with spin–orbit coupling are our DFT code's without it, plus the changes that VASP finds in r²SCAN, since our DFT code can't add it with our PAW files that hold 4f electrons in the core."], "values": {"unscreened_plasma_energy_of_free_electrons_eV": 3.45, "lowest_plasmon_eV": 12.7, "interband_onset_eV": null, "reflectance_percent": {"450 nm": 59, "550 nm": 60, "633 nm": 56, "650 nm": 55}, "permittivity_at_633_nm": {"ε1": 7.8, "ε2": 28}, "interband_ε2": {"0.5 eV": 56, "0.75 eV": 56, "1 eV": 25, "1.25 eV": 35, "1.5 eV": 23, "2 eV": 29, "3 eV": 14, "5 eV": 7.3}, "colour_CIELAB": {"L*": 81, "a*": -3, "b*": 1, "C*": 4}, "sunlight_absorbed_by_an_opaque_piece_percent": 42, "daylight_through_a_10_nm_film_percent": 15, "absorption_of_a_small_sphere_in_water_um2_per_um3": {"400 to 700 nm": 13, "700 to 1350 nm": 4.5}, "mean_interband_ε2_from_800_to_2500_nm": 39}, "structure": {"cell": {"a": 7.654}, "sites": [["Nd", "4a", 0, 0, 0], ["Pt", "16e", 0.6244, 0.6244, 0.6244], ["In", "4c", 0.25, 0.25, 0.25]], "relaxed_in": "r²SCAN", "starting_structure": "a calculated one from the Materials Project"}, "ground_state": {"method": "r²SCAN", "program": "our DFT code", "energy_above_hull_meV_per_atom": 0, "magnetic_order_without_4f_moments": "none"}, "notes_on_the_results": {"notes": ["Our DFT code found the electrons' ground state again for the spectrum, with its own PAW datasets, at the structure that an earlier build had relaxed. The spectrum's ε₁ includes, at each photon energy, the part from the empty bands above those that are summed, and from the atoms' cores where their datasets allow that.", "The mean ε₁ first rises through zero at 0.41 eV, but with an ε₂ of 63 that is too damped to count as a plasmon. The lowest zero that is sharp, or has little loss, is the plasmon at 12.70 eV.", "Up to 8 eV, the mean ε₂ of the transitions between bands has a local peak of 71 at 0.6 eV. It is already over 1 at 0.3 eV, the lowest energy that is looked at, so no onset is given. A clear window, in which it stays under 1 just above the plasmon, is looked for only where the plasmon lies under 5 eV.", "The absorption of a small sphere of it in water has no strong, clear peak between 0.5 and 5 eV, but rises to 71 μm² per μm³ by 5 eV. The sphere's plasmon needs ε₁ near −3.5 and a small ε₂.", "The 4f electrons of Nd are held in the core, so their absorption is missing.", "The remaining notes are on the crystal's structure and ground state.", "Nd is calculated as trivalent, with its 4f electrons held in the core, so their moment and levels are left out. For the structure and ground state, its PAW file is pslibrary's, regenerated with an added f projector that was set by agreement with VASP."]}, "run_times": {"this_property": ["Our DFT code, r²SCAN single point with independent-particle optics (6 atoms, 8×8×8 k-mesh, 60 empty bands, k·p interpolation between the k-points): 23 s on 16 vCPUs (Intel Xeon)."]}}